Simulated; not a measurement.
{"formula": "SnS", "space_group": "P-1", "property": "large polarons", "method": {"name": "r²SCAN+rVV10, by Fröhlich's model and Feynman's solution of it, from the band masses, the Born charges and the vibrations at Γ, with the response to a field in r²SCAN", "program": "dft", "known_error": "In our tests on six simple semiconductors and halides, the electrons' coupling lay within 20% of the value that follows from measurements in five (listed by Devreese, arXiv:cond-mat/0004497) and was half of it in CuCl (whose measured phonon we took from memory), and holes, edges of d or f bands and compounds of Pb, Bi or Po weren't tested."}, "notes": ["Spin–orbit coupling is left out. Where an edge is made of the levels of Sn, other than s levels, it can change that carrier's mass severalfold, and the other values change with the mass.", "Masses are in electron masses, at the polar phonons' energy from each band edge, and α is the Fröhlich coupling. The model leaves out short-range forces, which can trap a carrier whatever its α.", "Here k is in the reciprocal vectors of the cell that is given."], "caution": "Some of these results are doubtful; see the notes after them.", "values": {"electron_frohlich_coupling": 0.701, "electron_polaron_binding_meV": 20, "electron_polaron_mass_m_e": 0.26, "hole_frohlich_coupling": 0.657, "hole_polaron_binding_meV": 19, "hole_polaron_mass_m_e": 0.28, "mean_longitudinal_polar_phonon_meV": 29}, "structure": {"cell": {"a": 5.819, "b": 5.918, "c": 6.058, "alpha": 77.24, "beta": 77.13, "gamma": 89.79}, "sites": [["Sn", "2i", 0.2207, 0.4695, 0.2477], ["Sn", "2i", 0.2765, 0.0718, 0.7425], ["S", "2i", 0.2009, 0.9203, 0.1925], ["S", "2i", 0.3005, 0.5074, 0.804]], "relaxed_in": "r²SCAN+rVV10", "starting_structure": "a calculated one from the Alexandria database"}, "ground_state": {"method": "r²SCAN+rVV10", "program": "dft", "energy_above_hull_meV_per_atom": 17, "magnetic_order": "none"}, "notes_on_the_results": {"notes": ["ε∞ is 12.57 and ε₀ is 53.4, and 1/ε∞ − 1/ε₀, as a mean over directions, is 0.0571. The longitudinal polar modes that screen most lie between 17 and 36 meV.", "Electrons, at the zone-boundary point k = (0, 0, 0.5): the conductivity mass is 0.22, and α uses ⟨√m⟩² = 0.30. Summed over the polar modes, α is 0.70, and with a mean phonon of 29 meV the length √(ħ/2mω) is 21.0 Å. The polaron is bound by 20.4 meV, and its mass is 0.26. With the band's anisotropy, the coupling is taken to add to the polaron's mass as α = 0.97 would in a round band. By direction and band, the masses run from about 0.089 to 0.86 or more, so one mass stands for them only roughly.", "Holes, at a point near k = (0.42, 0.42, 0.66): the conductivity mass is 0.25, and α uses ⟨√m⟩² = 0.28. Summed over the polar modes, α is 0.66, and with a mean phonon of 29 meV the length √(ħ/2mω) is 22.0 Å. The polaron is bound by 19.0 meV, and its mass is 0.28. With the band's anisotropy, the coupling is taken to add to the polaron's mass as α = 0.76 would in a round band. By direction and band, the masses run from about 0.14 to 0.60 or more, so one mass stands for them only roughly.", "With so narrow a calculated gap, ε∞ and a light band's mass can be far off, and the polarons' values with them.", "The remaining notes are on the crystal's structure and ground state.", "The crystal lies 17 meV per atom above another structure of this formula, a measured one (COD 8104281) in space group Pnma.", "At its size, the gap in r²SCAN+rVV10 is typically 20 to 40% too narrow, by our tests, and can be under half the real one."]}, "run_times": {"this_property": ["r²SCAN+rVV10 finite-difference Γ-point phonons with their ground state (8 atoms, 120 k-points): 2.3 min on 16 vCPUs (Intel Xeon).", "r²SCAN DFPT permittivity and Born charges with their ground state (8 atoms, 120 k-points, 432-point k-mesh for the density and further k-points of its own for the field's response): 2.3 min on 16 vCPUs (Intel Xeon).", "r²SCAN+rVV10 single point with band energies, 2 runs (8 atoms, 48 k-points): 11 s (bands at 393 k-points) and 18 s (bands at 189 k-points) on 16 vCPUs (Intel Xeon).", "r²SCAN+rVV10 single point with band energies (8 atoms, 48 k-points, bands at 1 k-point): 9 s on 4 vCPUs (Intel Xeon).", "Together these used 82 vCPU-minutes."]}}